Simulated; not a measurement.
{"material": "amorphous In₄₈Zn₄₀Si₁₂ oxide", "family": "amorphous oxide semiconductors", "design": {"base": "In", "second": "Zn", "second_percent": 40, "third": "Si", "third_percent": 12, "fourth": null, "fourth_percent": 0}, "nominal_atomic_percent": {"In": 20.34, "O": 57.63, "Si": 5.08, "Zn": 16.95}, "method": "One cell of this glass, which learned potentials quenched from the melt and DFT then relaxed. One cell's values scatter about the glass's. Springs kept the hot anions from pairing. So fast a quench leaves more disorder than a real glass has, and the composition may really crystallise or unmix. VASP then calculated the cells in r²SCAN+rVV10 at one k-point, without spin. A cell counts as relaxed if no force is over 0.15 eV/Å. A learned potential proposes how the ions follow a strain or a field, and directions in which it slides are pinned. That can leave one cell's modulus a fifth too high. The moduli are Voigt's averages, an upper bound. Neighbours are counted within 1.32 times the cation's usual distance to its three nearest anions, and their means are over the cations. The mean bond length averages each kind of bond's median. The formation energy is from the elements' crystals and molecules, whose runs had their own cutoff and k-meshes, with no correction. The electrons' responses are plain r²SCAN's. The spectrum is of independent electrons on a finer mesh, with the empty bands raised by HSE06's shift. Tauc's line is fitted where α is 30,000 to 200,000 per cm, and no gap is given where it ends well below the cells' lowest transitions. The index is at 633 nm, from ε∞ in a finite field, with that spectrum's dispersion.", "check_against_measurements": {"summary": "Against measurements on dense films and bulk glasses of oxides and oxynitrides, this method's mean error, and its root-mean-square error in a change, were: density 1% low and 5% (45 cases); Young's modulus 18% low and 21% (29 cases); index 1% high and 3% (34 cases); dielectric constant κ 3% low and 37% (76 cases); Tauc gap 13% low and 23% (31 cases, and 1 with no value). Over amorphous materials of all sorts, they were 1% high and 2% for 50 bond lengths, and 1% high and 13% for 53 coordination numbers. No formation energy or thermal conductivity was compared.", "properties": {"density": {"bar": "met", "least_change_taken_as_resolved": "12%"}, "Young's modulus": {"bar": "missed, with an error in a change of 21% (23% among films), against a bar of 11% and 64% for predicting no change", "least_change_taken_as_resolved": "26%"}, "refractive index": {"bar": "missed, with an error in a change of 4.1% among films, against a bar of 3.5% and 19% for predicting no change", "least_change_taken_as_resolved": "7%"}, "dielectric constant κ": {"bar": "missed, with an error in a change of 37% (45% among films), against a bar of 15% and 90% for predicting no change", "least_change_taken_as_resolved": "57%"}, "mean bond length": {"bar": "missed, with an error in a change of 2.7% among films, against a bar of 2% and 22% for predicting no change", "least_change_taken_as_resolved": "4%"}, "mean coordination number": {"bar": "missed, with an error in a change of 13% (15% among films), against a bar of 10% and 69% for predicting no change", "least_change_taken_as_resolved": "17%"}}}, "atoms_in_the_cell": {"In": 20, "O": 56, "Si": 5, "Zn": 16}, "density_g_per_cm3": 5.809, "youngs_modulus_gpa": 75.902, "mean_coordination": 4.756, "mean_bond_length_angstrom": 2.041, "formation_energy_ev_per_atom": -1.854, "bulk_modulus_gpa": 88.985, "shear_modulus_gpa": 27.95, "failures": [], "structure_from_the_learned_potential": {"cubic_cell_side_angstrom": 10.799, "positions_angstrom": {"In": [[6.118, 3.668, 3.539], [0.398, 8.415, 6.156], [8.97, 5.605, 4.712], [8.862, 1.217, 3.376], [3.231, 4.42, 8.658], [8.585, 3.843, 1.389], [3.233, 3.829, 1.428], [10.217, 9.972, 9.471], [1.458, 6.73, 3.316], [3.866, 8.718, 4.602], [8.08, 4.296, 8.907], [1.081, 1.475, 1.466], [3.394, 1.105, 9.485], [6.452, 9.419, 10.477], [4.258, 7.165, 9.364], [3.309, 9.309, 1.06], [0.488, 4.561, 6.531], [6.081, 5.525, 0.361], [10.725, 2.224, 8.699], [8.711, 7.683, 7.745]], "O": [[5.1, 2.873, 5.192], [6.276, 10.299, 1.647], [9.698, 10.506, 2.093], [0.8, 10.524, 5.978], [3.257, 8.056, 2.707], [9.641, 3.776, 7.557], [8.184, 3.999, 3.456], [7.131, 0.619, 10.197], [7.894, 6.305, 9.02], [3.05, 1.209, 5.887], [5.049, 2.845, 1.934], [1.065, 4.513, 1.071], [0.078, 8.452, 8.249], [10.562, 1.004, 10.517], [2.529, 4.38, 6.263], [8.168, 6.076, 1.125], [1.191, 3.98, 9.16], [7.433, 10.52, 4.05], [0.215, 5.112, 4.335], [2.207, 2.606, 3.084], [8.524, 7.371, 3.912], [1.482, 10.236, 1.703], [0.777, 2.269, 6.702], [4.421, 10.705, 10.777], [10.553, 8.696, 0.377], [2.599, 6.459, 8.189], [10.261, 2.505, 2.308], [5.069, 5.382, 7.828], [5.56, 7.566, 0.249], [4.79, 10.585, 3.926], [5.408, 8.862, 8.716], [10.11, 6.453, 6.469], [7.106, 2.806, 7.749], [5.896, 5.513, 2.514], [4.577, 6.687, 5.108], [7.039, 3.799, 10.653], [2.532, 2.212, 0.213], [9.228, 9.155, 6.236], [2.861, 5.271, 2.982], [4.157, 2.607, 8.344], [0.188, 8.259, 2.981], [7.73, 1.885, 1.766], [4.188, 9.285, 6.504], [6.197, 0.03, 7.006], [2.01, 7.602, 5.213], [10.756, 6.172, 10.07], [9.765, 3.749, 10.376], [8.372, 8.847, 9.618], [7.352, 4.917, 5.866], [9.338, 0.669, 8.176], [6.723, 8.168, 6.579], [9.038, 1.731, 5.303], [6.017, 8.374, 3.437], [1.759, 0.562, 8.314], [4.016, 5.118, 10.575], [2.71, 8.239, 10.261]], "Si": [[1.686, 0.907, 6.68], [6.146, 9.98, 3.206], [5.644, 9.294, 7.18], [0.353, 4.659, 10.43], [0.046, 9.365, 1.83]], "Zn": [[4.952, 0.858, 5.613], [0.689, 3.803, 3.069], [4.396, 6.428, 3.153], [3.121, 6.248, 6.281], [5.42, 3.489, 7.089], [7.249, 7.011, 2.587], [9.662, 0.263, 6.298], [6.029, 6.249, 6.336], [5.931, 1.436, 0.929], [3.013, 2.95, 4.866], [7.339, 0.987, 8.32], [8.243, 3.163, 6.192], [8.753, 0.828, 0.496], [1.257, 7.409, 9.385], [9.102, 7.172, 10.647], [7.853, 8.802, 4.93]]}}, "structure_relaxed_by_dft": {"cubic_cell_side_angstrom": 10.777, "positions_angstrom": {"In": [[6.112, 3.617, 3.476], [0.396, 8.405, 6.128], [8.957, 5.596, 4.727], [8.837, 1.213, 3.361], [3.233, 4.406, 8.642], [8.575, 3.85, 1.384], [3.207, 3.829, 1.417], [10.204, 9.956, 9.456], [1.464, 6.688, 3.316], [3.847, 8.688, 4.59], [8.039, 4.298, 8.863], [1.083, 1.457, 1.468], [3.394, 1.096, 9.465], [6.448, 9.401, 10.456], [4.242, 7.16, 9.328], [3.322, 9.27, 1.069], [0.5, 4.56, 6.554], [6.076, 5.533, 0.333], [10.699, 2.226, 8.699], [8.695, 7.666, 7.744]], "O": [[5.105, 2.872, 5.155], [6.308, 10.265, 1.636], [9.683, 10.48, 2.104], [0.811, 10.503, 5.94], [3.247, 8.003, 2.696], [9.619, 3.769, 7.546], [8.173, 4.005, 3.463], [7.108, 0.632, 10.17], [7.837, 6.302, 9.013], [3.055, 1.215, 5.87], [4.997, 2.81, 1.917], [1.051, 4.563, 1.072], [0.081, 8.453, 8.225], [10.536, 0.999, 10.505], [2.535, 4.364, 6.26], [8.173, 6.062, 1.132], [1.19, 3.989, 9.13], [7.4, 10.506, 4.058], [0.217, 5.101, 4.345], [2.181, 2.58, 3.071], [8.501, 7.353, 3.917], [1.492, 10.198, 1.714], [0.781, 2.267, 6.706], [4.419, 10.692, 0.003], [10.536, 8.667, 0.388], [2.584, 6.439, 8.162], [10.228, 2.501, 2.281], [5.073, 5.378, 7.84], [5.529, 7.563, 0.257], [4.759, 10.549, 3.891], [5.393, 8.86, 8.704], [10.095, 6.447, 6.474], [7.085, 2.792, 7.723], [5.892, 5.475, 2.481], [4.583, 6.678, 5.1], [7.024, 3.796, 10.626], [2.501, 2.225, 0.184], [9.205, 9.143, 6.236], [2.869, 5.217, 3.019], [4.164, 2.599, 8.331], [0.194, 8.228, 3.002], [7.681, 1.907, 1.783], [4.166, 9.26, 6.492], [6.184, 0.034, 6.972], [2.009, 7.577, 5.202], [10.703, 6.166, 9.996], [9.746, 3.737, 10.351], [8.358, 8.842, 9.603], [7.37, 4.921, 5.915], [9.321, 0.673, 8.162], [6.708, 8.153, 6.573], [9.051, 1.735, 5.275], [5.999, 8.342, 3.42], [1.763, 0.539, 8.296], [3.999, 5.12, 10.558], [2.706, 8.242, 10.226]], "Si": [[1.692, 0.903, 6.665], [6.131, 9.95, 3.191], [5.627, 9.279, 7.163], [0.343, 4.666, 10.398], [0.054, 9.334, 1.845]], "Zn": [[4.945, 0.856, 5.578], [0.66, 3.781, 3.082], [4.404, 6.39, 3.148], [3.122, 6.232, 6.263], [5.407, 3.478, 7.054], [7.231, 6.988, 2.586], [9.65, 0.269, 6.287], [6.025, 6.239, 6.333], [5.891, 1.421, 0.908], [3.005, 2.961, 4.841], [7.327, 0.978, 8.291], [8.229, 3.141, 6.171], [8.717, 0.853, 0.493], [1.255, 7.4, 9.351], [9.094, 7.18, 10.644], [7.832, 8.788, 4.931]]}}, "run_times": ["melt and quench on the learned potential PET-MAD-S 1.6 (with VASP's single points, to correct its pressure), 6 runs (97 to 99 atoms): 2,626 to 5,212 s each on 16 vCPUs (AMD EPYC, Intel Xeon).", "r²SCAN+rVV10 relaxation in VASP, 6 runs (97 to 99 atoms): 945 to 7,733 s each on 16 vCPUs (AMD EPYC, Intel Xeon).", "r²SCAN response to a field in VASP, 4 runs (97 to 99 atoms): 1,666 to 3,284 s each on 16 vCPUs (AMD EPYC, Intel Xeon).", "r²SCAN+rVV10 force constants in VASP, 4 runs (97 to 99 atoms): 1,456 to 2,264 s each on 16 vCPUs (AMD EPYC, Intel Xeon).", "r²SCAN+rVV10 elastic constants in VASP, 6 runs (97 to 99 atoms): 2,579 to 3,482 s each on 16 vCPUs (AMD EPYC, Intel Xeon).", "HSE06 levels in VASP, 4 runs (97 to 99 atoms): 344 to 388 s each on 16 vCPUs (AMD EPYC, Intel Xeon).", "r²SCAN optical spectrum in VASP, 4 runs (97 to 99 atoms): 1,661 to 1,744 s each on 16 vCPUs (AMD EPYC)."]}